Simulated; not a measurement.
{"formula": "C16H13BF2O3", "space_group": "P-1", "property": "refractive index and optical absorption", "method": {"name": "r²SCAN+rVV10 by independent particles, moved to HSE06's gap, without excitons, local fields, phonons or spin–orbit coupling", "program": "dft", "known_error": "In our tests on three crystals of molecules or rare-gas atoms the refractive index was 6 to 9% too high, partly because their relaxed cells are denser than the measured ones."}, "notes": ["Local fields, which are strong in a molecule or a molecular ion, would lower the index most along its bonds, and can halve the birefringence, though they hardly changed a carbonate's.", "The onsets rest on HSE06's gap, which is too narrow in such crystals, and leave out excitons, which lower a real edge and so take back much of that error, or reverse it. In our two tests, that gap lay 0.3 and 0.4 eV above the measured edge of absorption.", "Coordinates of k are in the reciprocal axes of the conventional cell."], "caution": "The crystal's structure or ground state is in some doubt; see the notes after the results.", "values": {"refractive_index_at_long_wavelengths": 1.92, "electronic_permittivity": 3.69, "refractive_index_at_589_nm": 2.14, "refractive_index_at_589_nm_by_polarisation": {"at 26° from a": 1.54, "at 38° from b": 1.94, "at 42° from c": 2.76}, "birefringence_at_long_wavelengths": 0.789, "birefringence_at_589_nm": 1.221, "abbe_number": null, "onset_of_direct_absorption_at_1_per_μm_eV": 2.58, "onset_above_band_gap_eV": 0.12, "onset_of_direct_absorption_at_10_per_μm_eV": 2.86, "direct_absorption_at_589_nm_per_μm": 0, "efficiency_of_an_ideal_solar_cell_0.5_μm_thick_by_direct_absorption_percent": 9.6}, "structure": {"cell": {"a": 7.498, "b": 8.806, "c": 10.733, "alpha": 74.32, "beta": 80.76, "gamma": 70.6}, "sites": [["C", "2i", 0.0141, 0.2377, 0.3842], ["C", "2i", 0.0229, 0.5197, 0.1929], ["C", "2i", 0.0878, 0.465, 0.6932], ["C", "2i", 0.0945, 0.6062, 0.5945], ["C", "2i", 0.1241, 0.2205, 0.2698], ["C", "2i", 0.1281, 0.3624, 0.1726], ["C", "2i", 0.1973, 0.9846, 0.7869], ["C", "2i", 0.2124, 0.5958, 0.4744], ["C", "2i", 0.235, 0.8318, 0.8753], ["C", "2i", 0.2756, 0.9954, 0.6594], ["C", "2i", 0.3173, 0.2015, 0.0262], ["C", "2i", 0.3377, 0.4485, 0.4482], ["C", "2i", 0.3524, 0.6905, 0.8371], ["C", "2i", 0.3938, 0.8555, 0.6204], ["C", "2i", 0.4399, 0.4485, 0.3285], ["C", "2i", 0.4348, 0.7014, 0.7095], ["H", "2i", 0.0082, 0.1285, 0.4588], ["H", "2i", 0.0294, 0.6272, 0.1162], ["H", "2i", 0.1036, 0.0943, 0.8165], ["H", "2i", 0.171, 0.3425, 0.6811], ["H", "2i", 0.1757, 0.8234, 0.9749], ["H", "2i", 0.2039, 0.0983, 0.2557], ["H", "2i", 0.2136, 0.1362, 0.0342], ["H", "2i", 0.2425, 0.1136, 0.5895], ["H", "2i", 0.3545, 0.3347, 0.5212], ["H", "2i", 0.3811, 0.5714, 0.9056], ["H", "2i", 0.3779, 0.2283, 0.9267], ["H", "2i", 0.4289, 0.1257, 0.0908], ["H", "2i", 0.4499, 0.8662, 0.52], ["B", "2i", 0.3304, 0.7492, 0.2716], ["O", "2i", 0.1956, 0.7358, 0.3879], ["O", "2i", 0.2269, 0.3595, 0.0571], ["O", "2i", 0.4272, 0.5866, 0.2405], ["F", "2i", 0.232, 0.8539, 0.1674], ["F", "2i", 0.4659, 0.8123, 0.2955]], "relaxed_in": "r²SCAN+rVV10", "starting_structure": "a measured one from the Crystallography Open Database"}, "ground_state": {"method": "r²SCAN+rVV10", "program": "dft", "energy_above_hull_meV_per_atom": 177, "magnetic_order": "none"}, "notes_on_the_results": {"notes": ["Every transition is moved up by 0.59 eV, which makes the least direct gap 2.56 eV, as in HSE06. The band gap in HSE06 is 2.47 eV, and without phonons nothing is absorbed between the two.", "The transition across r²SCAN+rVV10's least direct gap, at the zone-boundary point k = (0, 0.5, 0.5), is forbidden or nearly so: its Kane energy 2|p|²/m is under 0.01 eV. The first transition at that point whose mean Kane energy is 1 eV or more lies 0.39 eV higher.", "Some polarisation reaches 1 per μm at 2.57 eV, and at 2.93 eV all of them do, a spread of 0.37 eV. The first polarisation lies at 47° from a and the last at 49° from c, 80° apart. In between, the strongest absorption falls back to 0.16 per μm, at 2.80 eV.", "Up to 10 eV, the mean ε₂, smoothed by 0.1 eV, has 5 peaks, of which the lowest in energy and the most prominent are 8.8 at 3.0 eV, 1.6 at 3.7 eV, 4.0 at 6.1 eV and 1.5 at 7.3 eV.", "The mean index rises by 0.4275 from 656 to 486 nm, for an Abbe number of 2.7, which doesn't count, since the crystal absorbs at or near those wavelengths.", "Sunlight (AM1.5G) offers 6.6 mA/cm² above the band gap of 2.47 eV, of which a film 500 nm thick on a mirror, with no reflection at its front, absorbs 4.8 by direct transitions. With only the radiative loss of a perfect absorber with that gap, a film's efficiency would be 9.6%.", "The remaining notes are on the crystal's structure and ground state.", "Its volume ends 10% smaller and its cell's a ends 7% shorter than in the measured structure from which it began. The calculation leaves out thermal and zero-point expansion.", "In our tests on crystals of molecules, so narrow a gap in r²SCAN+rVV10 was typically 25 to 40% narrower than HSE06's, which may itself be too narrow."]}, "run_times": {"this_property": ["HSE06 single point with band energies (70 atoms, 18 k-points, bands at 6 k-points): 91 s on 32 vCPUs (Intel Xeon).", "r²SCAN+rVV10 single point with independent-particle optics (70 atoms, 36 k-points, 273 bands, k·p interpolation between the k-points): 1.9 min on 16 vCPUs (Intel Xeon).", "r²SCAN+rVV10 single point with independent-particle optics (70 atoms, 36 k-points, 1 k-point for the optics, 89 empty bands): 35 s on 16 vCPUs (AMD EPYC).", "Together these used 88 vCPU-minutes."]}}